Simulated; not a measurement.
{"material": "amorphous Zr₇₅Al₁₃Si₁₂ oxide", "nominal_atomic_percent": {"Al": 4.43, "O": 65.93, "Si": 4.09, "Zr": 25.55}, "how_its_cells_were_made": "The learned potential PET-MAD-S 1.6 cooled 6 melts of about 99 atoms (starting temperature 3300 to 4100 K) at 73 to 91 K/ps, with its pressure corrected to DFT's, to 45% of their starting temperature, and then to 300 K in a few ps. VASP, in r²SCAN+rVV10 without spin, then relaxed each glass's atoms and volume at 0 K. Springs kept the hot anions from pairing. So fast a quench leaves more disorder than a real glass has, and the composition may really crystallise or unmix.", "cell": "Number 3 of 6. One cell's values scatter about the glass's.", "atoms_in_the_cell": {"Al": 4, "O": 64, "Si": 4, "Zr": 25}, "structure": {"method": "A learned potential's quench, last relaxed in r²SCAN+rVV10 by our DFT code.", "cubic_cell_side_angstrom": 10.389, "positions_angstrom": {"Al": [[3.5, 6.03, 6.04], [1.52, 4.1, 7.4], [3.9, 8.14, 3.96], [6.58, 6.73, 2.68]], "O": [[10.23, 8.98, 3.07], [4.9, 4.75, 9.82], [6.85, 0.65, 9.8], [10.29, 4.59, 8.07], [4.73, 4.92, 6.6], [6.5, 3.0, 7.88], [9.09, 9.19, 0.5], [1.3, 8.09, 6.0], [9.2, 6.95, 9.7], [3.73, 7.14, 0.9], [1.62, 2.51, 8.45], [8.96, 2.65, 6.32], [2.53, 4.48, 3.29], [4.3, 3.18, 1.52], [5.89, 7.25, 9.24], [7.26, 7.4, 6.14], [8.19, 6.85, 3.51], [2.57, 8.45, 2.82], [5.54, 8.29, 3.29], [3.56, 6.53, 4.36], [1.99, 0.89, 3.84], [6.19, 5.26, 1.64], [1.07, 6.9, 8.33], [2.77, 8.54, 9.36], [6.86, 2.61, 2.92], [7.15, 0.61, 6.49], [4.02, 2.61, 4.11], [2.77, 4.82, 8.49], [7.82, 5.07, 7.1], [3.38, 9.27, 5.12], [4.99, 9.62, 0.17], [4.51, 1.83, 9.54], [6.04, 5.66, 4.03], [0.86, 7.22, 0.78], [9.79, 3.44, 10.23], [9.1, 1.51, 3.52], [1.25, 10.02, 0.5], [1.96, 2.25, 0.63], [6.8, 10.3, 2.0], [0.51, 3.2, 2.76], [1.76, 5.55, 6.22], [9.53, 7.85, 7.32], [7.76, 9.62, 4.2], [7.5, 8.99, 8.3], [3.72, 7.29, 7.27], [9.9, 10.27, 5.67], [8.89, 4.18, 4.0], [7.32, 7.65, 1.37], [9.35, 5.26, 1.39], [9.89, 6.0, 5.66], [2.0, 0.41, 6.29], [0.76, 10.14, 8.36], [2.03, 4.94, 0.57], [9.4, 1.59, 8.48], [6.88, 3.05, 0.41], [3.79, 0.64, 1.86], [5.49, 0.41, 4.32], [0.59, 6.29, 3.22], [4.4, 10.17, 7.32], [4.53, 2.25, 6.72], [6.44, 3.5, 5.3], [1.16, 3.12, 5.91], [9.45, 1.4, 1.07], [7.51, 5.08, 9.53]], "Si": [[6.32, 9.74, 3.48], [0.45, 6.86, 6.74], [6.36, 4.56, 0.16], [5.53, 3.55, 6.67]], "Zr": [[9.39, 7.2, 1.9], [8.2, 9.18, 6.33], [3.74, 0.98, 5.28], [7.78, 1.9, 4.93], [7.69, 6.77, 8.22], [5.83, 0.94, 8.09], [8.53, 3.47, 8.39], [2.32, 6.22, 2.21], [6.86, 8.97, 10.27], [7.83, 5.58, 5.13], [3.22, 3.38, 9.88], [0.22, 5.35, 10.03], [2.71, 9.1, 7.38], [0.58, 4.57, 4.39], [5.39, 3.87, 3.26], [0.28, 1.42, 6.85], [3.11, 9.29, 0.94], [1.22, 9.53, 4.48], [9.02, 3.25, 1.99], [0.29, 8.51, 9.55], [5.5, 1.38, 0.9], [3.94, 6.62, 9.27], [2.49, 2.45, 2.59], [8.95, 10.31, 2.29], [0.47, 1.38, 9.96]]}}, "density": {"method": "The volume that VASP's r²SCAN+rVV10 gave after the learned potential's quench.", "known_error": "It was 4% from the measured density (root mean square) in 45 oxide glasses and dense films.", "g_per_cm3": 5.22}, "thermal_conductivity": {"method": "Calculated by the harmonic theory of Allen and Feldman, in r²SCAN+rVV10 without spin, by our plane-wave PAW DFT code. That relaxed the cell's atoms again at its volume, to 0.003 eV/Å, and found its force constants by perturbation theory, at 500 eV and Γ. They were interpolated to 4×4×4 wavevectors, with the long-ranged forces of the Born charges. A mode's diffusivity sums its couplings to the others by the heat flux, and we gave that sum's delta function a Gaussian's standard deviation of 1.3 meV, which is four spacings of the lower half of the modes. The modes have Bose–Einstein statistics, and the structure is frozen at every temperature. Anharmonicity, the long free paths of sound waves, any electrons' heat and a film's interfaces are left out.", "known_error": "It usually reads low, and it failed its check on films. For about 55 bulk oxide glasses at room temperature, it gave a median 0.8 of the measured value, and 0.65 to 1.1 for eight in ten. About a quarter of those were measured as diffusivities, which we multiplied by our own heat capacities. For 19 oxide and nitride films the median was 0.8 too, but that range was 0.5 to 1.6, and it predicted the changes between one laboratory's films no better than assuming none. In–Zn and In–Ga–Zn oxides read 0.45 to 0.75, and no oxide of Hf or Zr could be checked. Other temperatures are nearly unchecked, and the cold values can be much lower still, as Si₃N₄'s was at 100 K.", "at_300_k_w_per_m_k": 1.05, "along_x_y_and_z_at_300_k_w_per_m_k": [0.947, 1.14, 1.07], "by_temperature_w_per_m_k": {"100 K": 0.481, "150 K": 0.704, "200 K": 0.863, "250 K": 0.975, "300 K": 1.05, "400 K": 1.15, "500 K": 1.2, "600 K": 1.24}}, "dielectric_response": {"method": "Perturbation theory in r²SCAN+rVV10 by our DFT code, on a shifted 2×2×2 mesh, with the ions' part from the harmonic modes at Γ. One soft mode can dominate that part in a cell.", "known_error": "These weren't themselves checked against measurements. In 356 oxide cells both constants were a median 2% above those of a method in VASP, whose static constant erred by about 25% against measured oxides. That one was 1.6 to 1.8 times too high for five of nine films with much La or Zr, and only 0.4 to 0.6 of the four highest measured constants, those of Nb₂O₅, SrTa₂O₆, LaLuO₃ and a bismuth borate.", "electronic_dielectric_constant": 4.47, "static_dielectric_constant": 19.1, "mean_born_charges_e": {"Al": 3.0, "O": -2.41, "Si": 3.66, "Zr": 5.1}}, "run_times": ["r²SCAN+rVV10 relaxation, perturbation theory with a field and Allen–Feldman sums in our DFT code (97 atoms): 470 s on 16 vCPUs (AMD EPYC)."]}